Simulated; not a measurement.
{"property": "hyperfine couplings of a paramagnetic defect, as ESR and ENDOR would see them", "host": "monoclinic ZrO₂", "formula": "ZrO2", "defect": "C on a site of O next to Y on a site of Zr", "symbol": "C_O–Y_Zr", "charge": 2, "spin_S": "1/2", "lies_on": "site 2 of O's 2 kinds (3 Zr at a mean 2.09 Å in the crystal)", "method": "Every coupling is calculated by DFT, and not measured, in the plane-wave PAW program VASP 6.6.1 (a patched build), with the tensors as in Szász, Hornos, Marsman and Gali (Phys. Rev. B 88, 075202). Each is under its method's name: the screened hybrid HSE06; DD-PBE0, an unscreened hybrid with a share of 1/ε∞ = 0.206 of exact exchange (with ε∞ from r²SCAN in our DFT code); the meta-GGA r²SCAN; or the GGA PBEsol. With less exact exchange a trapped carrier tends to spread further. The cell has 144 sites, on r²SCAN's lattice from our DFT code, with the Γ point alone, a cutoff of 400 eV and the PAW files C, O, Y_sv and Zr_sv_GW. The starting structure and the spin came from an earlier search over sites, shapes and spins, in r²SCAN and HSE06 in our DFT code. HSE06 relaxed it at that spin, aiming at forces under 0.05 eV/Å. Each method was then made self-consistent at that one structure and spin, from HSE06's orbitals. The contact term includes VASP's perturbative term for the core's polarisation at C and O, which VASP finds with a GGA's potential in every method. It leaves out the frozen core's polarisation at Y and Zr. The calculation is scalar-relativistic, with no spin–orbit coupling, and so has no g shift and no orbital term. It has no vibrations either. Nuclear spins, moments and abundances are from EasySpin's table, after Stone (IAEA INDC(NDS)-0658 and 0650).", "lab_check": "For nuclei other than transition-metal guests' own, the method passed its check against 73 measured couplings of 45 centres: HSE06's median error in a coupling's size was 7%, with 65 within 30%. DD-PBE0's was 7%, r²SCAN's 10% and PBEsol's 19%. HSE06's median error in 16 measured quadrupole couplings' sizes was 8%, and 58 of 71 centres had the point group of their source's model. Signs weren't checked, and many of the measured values were read from abstracts or from others' tables. Another 8 measured centres have no finished calculation.", "known_error": "In tests in HSE06 on a few centres, the largest coupling of the atom with the most spin changed by up to 7% in a cell twice as large (5 centres, in SiC, AlN, Si₃N₄ and HfO₂), by up to 3% with a higher cutoff and finer grids (9 centres), and by under 1% when relaxed further (10). In the first two of those tests, weaker couplings changed by up to 11% and 6%. All of those were at the Γ point. For five more centres in smaller cells of InGaZnO₄, In₂O₃ and ZnO, three of them at a mean-value point, the higher cutoff and finer grids changed none by over 4%. In narrower gaps the spin reaches further, and the errors are larger: for Se⁺ in Si, in PBEsol, 512 sites on a mesh changed the nearest Si's coupling by about 20%, and a weaker one by over a factor of two. Each PAW file was tested on a few small radicals or free ions, against all-electron X2C in PySCF in the same functional, with the coupling's operator by our own code. Each isotope below has VASP's error in a for the worst test with s-like spin, and for the worst with pure p or d spin, whose a comes from polarisation alone, where there was such a test. Those errors are percentages of the all-electron HSE06 value, and a positive one lies on the side away from zero. With p or d spin, much of r²SCAN's and PBEsol's difference from HSE06 in a is this error in the core's treatment, so b and the atoms' spins compare the functionals more fairly. The field gradients weren't tested in that way. Quadrupole couplings of B, Zn, Ga, Ge and In may be somewhat off. Searching 61 defects again, with three times the random moves, found a lower state at 7 of their 183 stable charges (4%).", "definitions": "Couplings are for H = S·A·I, with the state's whole spin S, and include the sign of the isotope's magnetic moment. The isotropic part a is the contact term. The axial part b is half of the dipolar principal value of largest size, so an axial tensor has a + 2b along its axis and a − b across it. At g = 2, 28.0 MHz splits a line by 1 mT. Vzz is the electric field gradient's principal value of largest size, and η is |Vxx − Vyy|/|Vzz|. In the methods other than HSE06, b and Vzz are from the principal values whose axes lie nearest to HSE06's. An atom's spin is the net spin, in electrons, of all the space that is nearer to it than to any other atom, so a vacancy's is shared among its neighbours. The parts by angular momentum are those within its PAW sphere, which misses much of a diffuse orbital and can take in some of a neighbour's. Places are in Å from the defect's middle. They and the axes are in the Cartesian frame of the primitive cell below. A small v is a vacancy.", "notes": ["A small a of Zr is rough, and wasn't used in finding the point group. The couplings were calculated with VASP's fine grid doubled. "], "structure_in_HSE06": {"in_words": "One Y lies on a 7-fold site of Zr, with 6 O at 2.15 to 2.30 Å and 1 C at 2.67 Å. One C lies between the sites, with 2 O at 1.37 to 1.40 Å, 2 Zr at 2.31 to 2.54 Å and 1 Y at 2.67 Å. A 3-fold site of O is empty, 2.22 Å from the Y and 1.08 Å from the C. Those two atoms are 2.67 Å apart. Of the host's other atoms, these have drawn apart: Zr–O from 2.16 to 3.17 Å.", "atoms_as_element_x_y_z_spin": ["Y 0.71 -0.83 1.17 0.00", "C -0.60 0.87 -0.43 0.51", "O -0.60 1.05 0.92 0.12", "O -0.80 2.03 -1.18 0.09", "O -1.19 -1.77 0.79 0.00", "O 1.41 -2.25 2.66 0.00", "Zr -1.96 -1.18 -1.04 0.06", "O 1.82 -2.32 -0.08 0.00", "Zr 1.36 1.50 -1.49 0.12", "O 2.26 0.43 0.08 0.01", "O 1.65 0.42 2.84 0.00", "O -3.07 0.44 0.18 0.02", "O 0.31 0.75 -3.20 0.00", "O -0.60 -2.51 -1.77 0.00", "O -2.55 0.31 -2.46 0.01", "Zr -2.43 1.98 1.56 0.01"]}, "spin_on_all_atoms_by_element": {"HSE06": {"C": 0.51, "O": 0.29, "Y": 0.0, "Zr": 0.2}, "DD-PBE0": {"C": 0.51, "O": 0.29, "Y": 0.0, "Zr": 0.2}, "r²SCAN": {"C": 0.51, "O": 0.29, "Y": 0.0, "Zr": 0.21}, "PBEsol": {"C": 0.46, "O": 0.32, "Y": 0.0, "Zr": 0.22}}, "isotopes": {"¹³C": {"I": "1/2", "γ/2π_MHz/T": 10.708, "natural_abundance_percent": 1.07, "tests_on_radicals": {"with s-like spin": {"all_electron_a_in_HSE06_MHz": 288, "VASP's_error_percent": {"HSE06": 1, "r²SCAN": 9, "PBEsol": 5}}, "with pure p spin": {"all_electron_a_in_HSE06_MHz": 83.2, "VASP's_error_percent": {"HSE06": 5, "r²SCAN": 40, "PBEsol": 19}}, "VASP's_error_in_b_in_HSE06_percent": 3}}, "⁸⁹Y": {"I": "1/2", "γ/2π_MHz/T": -2.095, "natural_abundance_percent": 100.0, "tests_on_radicals": {"with pure d spin": "none", "with s-like spin": {"all_electron_a_in_HSE06_MHz": -782, "VASP's_error_percent": {"HSE06": 3, "r²SCAN": 4, "PBEsol": 3}}, "VASP's_error_in_b_in_HSE06_percent": 8}}, "⁹¹Zr": {"I": "5/2", "γ/2π_MHz/T": -3.975, "Q_barn": -0.176, "natural_abundance_percent": 11.22, "tests_on_radicals": {"with pure d spin": {"all_electron_a_in_HSE06_MHz": 241, "VASP's_error_percent": {"HSE06": 16, "r²SCAN": 58}}, "with s-like spin": {"all_electron_a_in_HSE06_MHz": -255, "VASP's_error_percent": {"HSE06": -12, "r²SCAN": -9, "PBEsol": -10}}, "VASP's_error_in_b_in_HSE06_percent": 0}}, "¹⁷O": {"I": "5/2", "γ/2π_MHz/T": -5.774, "Q_barn": -0.0256, "natural_abundance_percent": 0.038, "tests_on_radicals": {"with s-like spin": {"all_electron_a_in_HSE06_MHz": -275, "VASP's_error_percent": {"HSE06": 3, "r²SCAN": 15, "PBEsol": 6}}, "with pure p spin": {"all_electron_a_in_HSE06_MHz": -58.8, "VASP's_error_percent": {"HSE06": 5, "r²SCAN": 69, "PBEsol": 19}}, "VASP's_error_in_b_in_HSE06_percent": 2}}}, "about_the_shells": "No symmetry was imposed on the runs. The approximate point group has those of the crystal's operations that keep the nearby atoms within 0.07 Å (0.2 Å in a flexible network, if its bonds match), and the main spins and their couplings within 15%, in HSE06 or on a mesh if one was run. Spins and tensors are averaged over it, since the supercell and its k-point often have less symmetry than the defect. Where they split like nuclei by more than that, the group found is too low. A shell is the nuclei of one element that lie about as far from the defect's middle and whose principal values match within about 5% of the largest, by symmetry or by chance. Its values are their mean, and its place, neighbours and axis are those of one of them. Only the defect's own atoms, those with the most spin and the most strongly coupled are given, and none that lies nearly as close to the defect's image in the next cell. The values are for one frozen structure, whose spin can be gathered on fewer atoms than ESR finds. A real centre that hops or tunnels between like distortions shows their average, and one on another of the host's sites may differ.", "approximate_point_group": "C1", "shells": [{"nucleus": "¹³C", "count": 1, "role": "the defect's own and the one with the most spin in HSE06", "place_Å": "-0.60 0.87 -0.43", "neighbours": "2 O at 1.37 to 1.40 Å, 2 Zr at 2.31 to 2.54 Å and 1 Y at 2.67 Å", "spin_on_each_atom": {"HSE06": 0.513, "DD-PBE0": 0.506, "r²SCAN": 0.508, "PBEsol": 0.455}, "spin_in_its_sphere_in_HSE06": {"s": 0.02, "p": 0.274}, "isotropic_a_MHz": {"HSE06": 77.5, "DD-PBE0": 73.8, "r²SCAN": 124, "PBEsol": 59.2}, "core's_part_of_a_in_HSE06_MHz": -61.3, "axial_b_MHz": {"HSE06": 55.7, "DD-PBE0": 54.9, "r²SCAN": 57.7, "PBEsol": 48.0}, "principal_values_in_HSE06_MHz": [189, 23.3, 20.4], "axis_of_b_in_HSE06": "0.96 0.29 0.05"}, {"nucleus": "⁸⁹Y", "count": 1, "role": "the defect's own", "place_Å": "0.71 -0.83 1.17", "from_the_nearest_atom_with_the_most_spin_Å": 2.67, "neighbours": "6 O at 2.15 to 2.30 Å and 1 C at 2.67 Å", "spin_on_each_atom": {"HSE06": -0.001, "DD-PBE0": -0.001, "r²SCAN": -0.001, "PBEsol": 0.001}, "spin_in_its_sphere_in_HSE06": {"p": -0.001, "d": -0.001, "f": 0.001}, "isotropic_a_MHz": {"HSE06": 1.86, "DD-PBE0": 1.77, "r²SCAN": 1.97, "PBEsol": 1.4}, "axial_b_MHz": {"HSE06": -0.23, "DD-PBE0": -0.23, "r²SCAN": -0.27, "PBEsol": -0.26}, "principal_values_in_HSE06_MHz": [2.29, 1.89, 1.39]}, {"nucleus": "⁹¹Zr", "count": 1, "place_Å": "-1.96 -1.18 -1.04", "from_the_nearest_atom_with_the_most_spin_Å": 2.54, "neighbours": "6 O at 2.04 to 2.32 Å and 1 C at 2.54 Å", "spin_on_each_atom": {"HSE06": 0.06, "DD-PBE0": 0.061, "r²SCAN": 0.06, "PBEsol": 0.067}, "spin_in_its_sphere_in_HSE06": {"s": 0.01, "p": 0.004, "d": 0.035, "f": 0.001}, "isotropic_a_MHz": {"HSE06": -42.2, "DD-PBE0": -41.3, "r²SCAN": -36.0, "PBEsol": -38.6}, "axial_b_MHz": {"HSE06": -7.29, "DD-PBE0": -7.31, "r²SCAN": -6.88, "PBEsol": -7.3}, "principal_values_in_HSE06_MHz": [-56.8, -35.1, -34.7], "axis_of_b_in_HSE06": "0.59 0.75 0.29", "quadrupole_coupling_eQVzz/h_MHz": {"HSE06": 40.5, "DD-PBE0": 40.3, "r²SCAN": 40.3, "PBEsol": 38.8}, "η_in_HSE06": 0.97}, {"nucleus": "¹⁷O", "count": 1, "place_Å": "-0.60 1.05 0.92", "from_the_nearest_atom_with_the_most_spin_Å": 1.37, "neighbours": "1 C at 1.37 Å, 1 Zr at 2.15 Å and 1 Y at 2.30 Å", "spin_on_each_atom": {"HSE06": 0.12, "DD-PBE0": 0.121, "r²SCAN": 0.116, "PBEsol": 0.124}, "spin_in_its_sphere_in_HSE06": {"s": 0.002, "p": 0.089}, "isotropic_a_MHz": {"HSE06": -13.3, "DD-PBE0": -12.0, "r²SCAN": -22.2, "PBEsol": -5.02}, "core's_part_of_a_in_HSE06_MHz": 16.4, "axial_b_MHz": {"HSE06": -21.0, "DD-PBE0": -21.0, "r²SCAN": -19.9, "PBEsol": -20.3}, "principal_values_in_HSE06_MHz": [-55.4, 8.54, 6.89], "axis_of_b_in_HSE06": "0.93 0.37 0.08", "quadrupole_coupling_eQVzz/h_MHz": {"HSE06": -7.53, "DD-PBE0": -7.48, "r²SCAN": -7.51, "PBEsol": -6.93}, "η_in_HSE06": 0.49}, {"nucleus": "⁹¹Zr", "count": 1, "place_Å": "1.36 1.50 -1.49", "from_the_nearest_atom_with_the_most_spin_Å": 2.31, "neighbours": "6 O at 2.07 to 2.24 Å and 1 C at 2.31 Å", "spin_on_each_atom": {"HSE06": 0.117, "DD-PBE0": 0.117, "r²SCAN": 0.117, "PBEsol": 0.119}, "spin_in_its_sphere_in_HSE06": {"s": 0.012, "p": 0.006, "d": 0.079, "f": 0.002}, "isotropic_a_MHz": {"HSE06": -13.9, "r²SCAN": -15.2}, "axial_b_MHz": {"HSE06": -12.5, "DD-PBE0": -12.4, "r²SCAN": -11.9, "PBEsol": -11.8}, "principal_values_in_HSE06_MHz": [-38.8, -6.06, 3.16], "axis_of_b_in_HSE06": "0.34 0.70 -0.63", "quadrupole_coupling_eQVzz/h_MHz": {"HSE06": 37.2, "DD-PBE0": 37.1, "r²SCAN": 36.5, "PBEsol": 35.6}, "η_in_HSE06": 0.32}, {"nucleus": "¹⁷O", "count": 1, "place_Å": "-0.80 2.03 -1.18", "from_the_nearest_atom_with_the_most_spin_Å": 1.4, "neighbours": "1 C at 1.40 Å and 3 Zr at 2.24 to 2.57 Å", "spin_on_each_atom": {"HSE06": 0.086, "DD-PBE0": 0.087, "r²SCAN": 0.084, "PBEsol": 0.09}, "spin_in_its_sphere_in_HSE06": {"s": 0.001, "p": 0.052}, "isotropic_a_MHz": {"HSE06": -8.89, "DD-PBE0": -8.13, "r²SCAN": -17.3, "PBEsol": -3.54}, "core's_part_of_a_in_HSE06_MHz": 9.78, "axial_b_MHz": {"HSE06": -13.7, "DD-PBE0": -13.7, "r²SCAN": -12.9, "PBEsol": -13.3}, "principal_values_in_HSE06_MHz": [-36.2, 6.31, 3.27], "axis_of_b_in_HSE06": "0.96 0.16 0.22", "quadrupole_coupling_eQVzz/h_MHz": {"HSE06": -7.56, "DD-PBE0": -7.51, "r²SCAN": -7.52, "PBEsol": -6.96}, "η_in_HSE06": 0.6}, {"nucleus": "⁹¹Zr", "count": 1, "place_Å": "-2.43 1.98 1.56", "from_the_nearest_atom_with_the_most_spin_Å": 2.93, "neighbours": "7 O at 2.10 to 2.23 Å", "spin_on_each_atom": {"HSE06": 0.011, "DD-PBE0": 0.011, "r²SCAN": 0.012, "PBEsol": 0.015}, "spin_in_its_sphere_in_HSE06": {"s": 0.002, "p": 0.001, "d": 0.007}, "isotropic_a_MHz": {"HSE06": -10.8, "DD-PBE0": -10.2, "r²SCAN": -9.34, "PBEsol": -10.9}, "axial_b_MHz": {"HSE06": -2.2, "DD-PBE0": -2.24, "r²SCAN": -2.15, "PBEsol": -2.6}, "principal_values_in_HSE06_MHz": [-15.2, -8.72, -8.54], "axis_of_b_in_HSE06": "0.73 -0.66 -0.19", "quadrupole_coupling_eQVzz/h_MHz": {"HSE06": 21.6, "DD-PBE0": 21.5, "r²SCAN": 21.0, "PBEsol": 20.9}, "η_in_HSE06": 0.47}, {"nucleus": "¹⁷O", "count": 1, "place_Å": "-3.07 0.44 0.18", "from_the_nearest_atom_with_the_most_spin_Å": 2.59, "neighbours": "4 Zr at 2.13 to 2.32 Å", "spin_on_each_atom": {"HSE06": 0.018, "DD-PBE0": 0.018, "r²SCAN": 0.018, "PBEsol": 0.019}, "spin_in_its_sphere_in_HSE06": {"s": 0.001, "p": 0.008}, "isotropic_a_MHz": {"HSE06": -7.79, "DD-PBE0": -7.62, "r²SCAN": -9.49, "PBEsol": -6.25}, "core's_part_of_a_in_HSE06_MHz": 1.3, "axial_b_MHz": {"HSE06": -2.26, "DD-PBE0": -2.26, "r²SCAN": -2.41, "PBEsol": -2.21}, "principal_values_in_HSE06_MHz": [-12.3, -5.63, -5.42], "axis_of_b_in_HSE06": "0.84 0.34 -0.42", "quadrupole_coupling_eQVzz/h_MHz": {"HSE06": -1.07, "DD-PBE0": -1.05, "r²SCAN": -1.0, "PBEsol": -0.98}, "η_in_HSE06": 0.51}], "agreement_between_methods": {"about": "Each is against HSE06. The overlap is 1 − Σ|s − s′|/Σ(|s| + |s′|) over all atoms, and is 1 where their spins are the same. The counts and the mean are over the shells above that have a principal value of 5 MHz or more in HSE06, and the mean is of the changes' sizes, in the principal value whose axis lies nearest to that of HSE06's largest. DD-PBE0 has nearly HSE06's share of exact exchange in this host, so their agreement is little test.", "DD-PBE0": {"overlap_of_the_atoms'_spins": 0.99, "shells_with_the_same_sign_of_a": "7 of 7", "same_strongest_shell": true, "mean_change_in_the_largest_principal_value_percent": 3}, "r²SCAN": {"overlap_of_the_atoms'_spins": 0.99, "shells_with_the_same_sign_of_a": "7 of 7", "same_strongest_shell": true, "mean_change_in_the_largest_principal_value_percent": 14}, "PBEsol": {"overlap_of_the_atoms'_spins": 0.94, "shells_with_the_same_sign_of_a": "7 of 7", "same_strongest_shell": true, "mean_change_in_the_largest_principal_value_percent": 14}}, "host_crystal": {"space_group": "P2_1/c", "primitive_cell_Å": ["5.1534 0.0000 -0.0098", "0.0000 5.2249 0.0000", "-0.8617 0.0000 5.2606"], "supercell_matrix": [[-1, -2, -1], [1, -2, 1], [-2, 1, 1]], "nearest_image_Å": 12.5}, "run_times": ["a rough start in PBEsol or PBEsol+U, an HSE06 relaxation, and the couplings in HSE06 and then in the three other methods, in VASP (144 atoms): 15,263 s on 16 vCPUs (AMD EPYC)."]}